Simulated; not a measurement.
{"material": "amorphous SiO₂/largely crystalline HfO₂ with an oxide layer of 75% B and 25% Sn", "family": "dipole layers between amorphous silica and largely crystalline hafnia", "design": {"dopant": "Sn", "codopant": "B", "share": 75}, "added_cations_1e14_per_cm2": {"B": 5.44, "Sn": 1.81}, "method": "Learned potentials made this structure. NEP89 quenched the two films, and PET-MAD relaxed them, and then, with every mass set to 25 u, melted the middle of the stack at 5000 K, held it at 3200 K for 4.5 ps, cooled it to 1400 K in 9 ps and then to 100 K, and relaxed it. r²SCAN at 500 eV (PAW, Γ point, dipole correction) then relaxed it for up to 12 steps, towards 0.12 eV/Å. Atoms tagged 0 stayed where the potentials put them, and those tagged 2 moved as one body. The undoped stacks' and crystalline oxides' values were calculated beforehand in the DFT code, with the same PAW files. A threshold shift is the vacuum step of a blank, which is the same stack with a layer of HfO₂, less this stack's.", "check_against_measurements": "This method missed its check: for six elements, differences between mean shifts were 0.32 V off, where 0.25 was allowed and predicting no change gives 0.44. That supports a large change's direction, and not its size. The other quantities are unchecked. No measured shift was compared for B. No measured shift was compared for Sn.", "limits": "There is no silicon channel, gate metal or fixed charge, and the layer was put at the interface by hand. The potentials have no explicit long-range electrostatics. PET-MAD's energies favour large dipoles more than r²SCAN's do, so it probably exaggerates differences between layers. The slab's free faces can set its gap. The melt's height is fixed by an assumed volume for each oxide, which the added thickness mostly repeats.", "note": "This is one small glass. Its step scatters from glass to glass by 0.6 to 1.2 V, depending on the layer, so only the mean of many is a prediction. A state's shares are as the DFT code divides it among the atoms, and another division would give other shares.", "zero_of_the_shifts": "The blank only adds HfO₂ to HfO₂, which should shift nothing, yet its vacuum step lies 0.26 ± 0.05 V from that of the stack with no layer, for an unknown cause. So the zero of these shifts is unsure by about that much, and those from the blank were mostly more negative than the measured ones. This layer's mean shift is negative from the blank and positive from the stack with no layer, so the calculation doesn't show which way it moves a threshold.", "threshold_shift_of_all_cells_V": {"mean": -0.013, "standard_error": 0.08, "cells": 111, "mean_from_the_stack_with_no_layer": 0.24}, "r2SCAN": {"vacuum_step_hafnia_less_silica_eV": -0.418, "slab_gap_eV": 3.422, "highest_filled_state_shares": {"Si": 0.0, "O": 0.95, "Hf": 0.04, "B": 0.0, "Sn": 0.0}, "lowest_empty_state_shares": {"Si": 0.05, "O": 0.57, "Hf": 0.04, "B": 0.02, "Sn": 0.32}, "threshold_shift_V": -1.495, "largest_force_left_eV_per_angstrom": 0.093, "dopants": {"B": {"effective_coordination_number": 2.95, "oxygen_bond_angstrom": 1.377, "share_of_its_oxygens_on_Si": 0.41, "share_of_its_oxygens_on_Hf": 0.59}, "Sn": {"effective_coordination_number": 4.23, "oxygen_bond_angstrom": 1.964, "share_of_its_oxygens_on_Si": 0.56, "share_of_its_oxygens_on_Hf": 0.44}}, "Si_O_Si_bridges": 40, "oxygens_on_one_Si": 16, "O_O_bonds": 0}, "structure_from_the_learned_potentials": {"cell_angstrom": [10.5, 10.5, 29.0], "elements": "Si Si O O O O Si Si O Si Si Si O O Si O O O O O Si Si Si O Si Si O O Si Si O Si O O O O O Si Si O O O O O O O O O O O Si O Si O O O Si O O O Si O O O O O O O O Si Si O O O O O O O O Hf Hf O Hf Hf O O Hf O O Hf Hf O O O Hf O O O O O O O Hf O O Hf Hf Hf Hf O O Hf Hf O O O Hf Hf O O O O O O Hf O O Hf Hf O O O O Hf O O Hf O O O Hf O Hf O O O B O O B Sn B O O Sn B O O O O O B O O B", "tags": "010100010111011111010101011000001110111100011011101101011010000110011010122222112222222112211212121211111112222112212221112122121212211111221111111111111111111111111", "positions_angstrom": [[0.085, 1.847, 6.42], [1.135, 8.29, 9.477], [5.733, 1.923, 9.082], [0.464, 5.474, 11.787], [9.48, 2.924, 5.789], [9.494, 8.159, 6.36], [8.336, 3.964, 6.416], [9.04, 2.73, 13.477], [6.788, 7.422, 6.13], [3.239, 2.679, 11.333], [6.839, 1.749, 10.277], [2.576, 10.315, 11.528], [6.843, 3.628, 5.841], [4.266, 3.437, 12.302], [4.176, 7.877, 11.552], [7.799, 1.736, 13.337], [4.571, 8.0, 9.964], [5.513, 7.74, 12.482], [8.656, 5.58, 6.311], [7.701, 7.597, 11.051], [0.212, 9.227, 6.711], [9.776, 4.595, 11.179], [4.4, 2.756, 8.687], [8.948, 3.952, 12.426], [8.275, 7.118, 6.792], [8.735, 7.058, 9.907], [1.851, 9.343, 10.486], [4.267, 8.167, 5.349], [3.259, 9.254, 6.099], [3.869, 7.798, 8.467], [1.657, 8.867, 5.988], [5.261, 3.991, 6.102], [6.201, 3.974, 13.865], [8.787, 5.491, 10.257], [7.75, 6.614, 13.535], [4.216, 2.88, 5.477], [2.947, 6.902, 11.819], [6.624, 0.459, 16.486], [6.841, 6.809, 12.199], [3.486, 3.35, 9.881], [1.594, 2.156, 5.871], [10.28, 0.24, 6.224], [2.362, 7.375, 8.895], [3.653, 9.323, 12.297], [8.501, 9.795, 13.095], [8.092, 7.309, 8.412], [8.311, 1.681, 9.601], [3.472, 1.068, 11.043], [6.602, 3.013, 11.248], [3.715, 9.208, 7.669], [5.822, 3.949, 12.317], [10.289, 7.596, 10.088], [5.203, 6.975, 6.028], [6.135, 5.437, 11.713], [8.313, 3.641, 7.996], [5.965, 10.365, 13.647], [7.254, 0.296, 12.8], [0.012, 2.103, 8.022], [0.517, 8.185, 13.812], [4.516, 6.73, 7.467], [3.172, 1.799, 6.148], [5.078, 5.465, 5.402], [3.427, 1.845, 7.759], [8.945, 3.197, 17.847], [10.158, 3.443, 10.103], [3.462, 0.288, 5.591], [4.916, 3.97, 7.714], [1.426, 0.38, 12.491], [6.797, 0.427, 11.233], [9.313, 2.744, 8.89], [8.369, 6.21, 14.995], [0.502, 9.185, 8.33], [8.717, 6.269, 19.779], [4.306, 4.286, 21.839], [1.83, 2.531, 23.596], [4.639, 6.036, 23.65], [9.888, 2.529, 23.651], [1.83, 6.033, 23.597], [5.131, 10.304, 16.257], [5.989, 3.873, 15.846], [3.196, 9.533, 22.123], [7.078, 9.534, 23.595], [5.784, 7.782, 23.225], [0.532, 4.278, 23.226], [4.306, 0.784, 21.839], [1.778, 7.784, 21.638], [0.531, 7.78, 23.225], [4.685, 5.406, 16.435], [9.875, 5.56, 14.956], [0.534, 0.779, 23.226], [8.447, 9.532, 22.123], [3.485, 7.989, 15.129], [4.224, 1.08, 18.562], [9.558, 0.78, 21.838], [10.181, 1.616, 17.56], [7.029, 7.779, 21.638], [10.051, 0.414, 15.86], [1.83, 9.531, 23.596], [7.067, 0.56, 18.024], [7.08, 6.035, 23.598], [7.637, 9.758, 15.867], [2.762, 9.572, 19.956], [3.547, 1.234, 16.535], [7.551, 2.439, 20.042], [3.032, 0.485, 14.782], [2.642, 7.844, 18.991], [1.632, 4.208, 19.566], [3.195, 6.035, 22.124], [5.781, 0.782, 23.226], [4.638, 9.532, 23.65], [7.076, 2.531, 23.595], [2.253, 1.006, 19.429], [7.667, 4.117, 19.073], [9.889, 6.03, 23.648], [1.778, 4.282, 21.64], [0.643, 2.462, 19.285], [8.445, 2.529, 22.124], [8.446, 6.03, 22.123], [4.636, 2.536, 23.651], [5.723, 9.542, 19.997], [2.3, 5.377, 14.241], [10.336, 8.06, 19.069], [9.556, 4.278, 21.839], [6.006, 3.794, 18.023], [3.196, 2.534, 22.123], [7.028, 0.782, 21.639], [6.6, 1.927, 15.875], [5.781, 4.284, 23.227], [2.71, 4.763, 16.028], [7.026, 4.284, 21.64], [2.879, 4.259, 18.038], [1.779, 0.784, 21.638], [9.557, 7.781, 21.836], [6.652, 7.878, 19.5], [2.445, 6.735, 16.932], [0.483, 5.831, 19.235], [6.036, 0.901, 19.645], [7.422, 5.374, 15.945], [4.307, 7.784, 21.837], [9.888, 9.53, 23.65], [9.689, 9.455, 14.599], [3.932, 3.05, 15.814], [4.63, 5.437, 18.467], [1.774, 1.268, 17.43], [6.305, 5.83, 19.496], [1.761, 2.726, 12.016], [2.879, 7.948, 16.379], [3.092, 5.928, 19.933], [7.308, 8.062, 17.589], [1.037, 1.694, 12.559], [4.351, 9.62, 14.404], [10.158, 4.249, 15.397], [9.242, 3.286, 14.985], [8.7, 7.773, 15.629], [1.42, 6.596, 13.069], [7.792, 8.51, 16.465], [10.159, 10.44, 18.754], [10.366, 1.864, 13.177], [2.684, 8.99, 17.236], [3.06, 2.671, 20.123], [0.742, 3.924, 16.125], [9.97, 6.719, 19.394], [4.599, 7.51, 18.648], [8.426, 9.235, 19.921], [9.616, 9.28, 19.243]]}, "structure_after_r2SCAN": {"cell_angstrom": [10.5, 10.5, 29.0], "elements": "Si Si O O O O Si Si O Si Si Si O O Si O O O O O Si Si Si O Si Si O O Si Si O Si O O O O O Si Si O O O O O O O O O O O Si O Si O O O Si O O O Si O O O O O O O O Si Si O O O O O O O O Hf Hf O Hf Hf O O Hf O O Hf Hf O O O Hf O O O O O O O Hf O O Hf Hf Hf Hf O O Hf Hf O O O Hf Hf O O O O O O Hf O O Hf Hf O O O O Hf O O Hf O O O Hf O Hf O O O B O O B Sn B O O Sn B O O O O O B O O B", "tags": "010100010111011111010101011000001110111100011011101101011010000110011010122222112222222112211212121211111112222112212221112122121212211111221111111111111111111111111", "positions_angstrom": [[0.085, 1.847, 6.42], [1.144, 8.3, 9.48], [5.733, 1.923, 9.082], [0.514, 5.449, 11.7], [9.48, 2.924, 5.789], [9.494, 8.159, 6.36], [8.336, 3.964, 6.416], [9.058, 2.687, 13.38], [6.788, 7.422, 6.13], [3.34, 2.632, 11.346], [6.884, 1.71, 10.21], [2.631, 10.28, 11.535], [6.843, 3.628, 5.841], [4.444, 3.333, 12.268], [4.23, 7.825, 11.491], [7.838, 1.654, 13.274], [4.633, 7.99, 9.919], [5.531, 7.647, 12.47], [8.656, 5.58, 6.311], [7.706, 7.612, 11.014], [0.212, 9.227, 6.711], [9.792, 4.596, 11.152], [4.4, 2.756, 8.687], [8.969, 3.968, 12.404], [8.275, 7.118, 6.792], [8.754, 7.066, 9.893], [1.862, 9.348, 10.487], [4.267, 8.167, 5.349], [3.259, 9.254, 6.099], [3.869, 7.798, 8.467], [1.657, 8.867, 5.988], [5.261, 3.991, 6.102], [6.452, 3.94, 13.741], [8.807, 5.498, 10.236], [7.857, 6.568, 13.436], [4.216, 2.88, 5.477], [3.01, 6.834, 11.692], [6.762, 0.306, 16.31], [6.89, 6.77, 12.149], [3.513, 3.34, 9.899], [1.594, 2.156, 5.871], [10.28, 0.24, 6.224], [2.362, 7.375, 8.895], [3.722, 9.259, 12.229], [8.741, 9.798, 12.851], [8.092, 7.309, 8.412], [8.338, 1.61, 9.51], [3.521, 1.025, 11.019], [6.769, 3.007, 11.15], [3.715, 9.208, 7.669], [5.974, 3.91, 12.226], [10.3, 7.602, 10.084], [5.203, 6.975, 6.028], [6.196, 5.41, 11.619], [8.313, 3.641, 7.996], [6.226, 10.066, 13.545], [7.4, 0.197, 12.673], [0.012, 2.103, 8.022], [0.683, 8.151, 13.652], [4.516, 6.73, 7.467], [3.172, 1.799, 6.148], [5.078, 5.465, 5.402], [3.427, 1.845, 7.759], [9.202, 3.266, 17.634], [10.148, 3.417, 10.104], [3.462, 0.288, 5.591], [4.916, 3.97, 7.714], [1.503, 0.36, 12.526], [6.822, 0.392, 11.156], [9.313, 2.744, 8.89], [8.529, 6.175, 14.876], [0.502, 9.185, 8.33], [9.054, 6.22, 19.475], [4.581, 4.28, 21.551], [2.104, 2.525, 23.308], [4.913, 6.03, 23.362], [10.163, 2.523, 23.363], [2.105, 6.028, 23.309], [5.348, 9.984, 16.15], [6.121, 3.865, 15.704], [3.47, 9.527, 21.836], [7.353, 9.529, 23.307], [6.058, 7.776, 22.937], [0.807, 4.272, 22.938], [4.581, 0.778, 21.552], [2.053, 7.778, 21.35], [0.806, 7.774, 22.937], [4.845, 5.394, 16.191], [10.013, 5.457, 14.834], [0.809, 0.773, 22.938], [8.721, 9.526, 21.835], [3.535, 7.873, 14.908], [4.521, 1.069, 18.301], [9.833, 0.775, 21.55], [10.504, 1.724, 17.23], [7.304, 7.774, 21.35], [10.34, 0.458, 15.576], [2.104, 9.525, 23.308], [7.329, 0.52, 17.787], [7.355, 6.029, 23.31], [7.92, 9.761, 15.652], [2.969, 9.544, 19.664], [3.945, 1.255, 16.262], [7.806, 2.454, 19.76], [3.433, 0.475, 14.533], [2.7, 7.774, 18.794], [1.878, 4.195, 19.318], [3.47, 6.03, 21.836], [6.056, 0.776, 22.938], [4.912, 9.526, 23.362], [7.351, 2.525, 23.307], [2.554, 0.985, 19.114], [7.903, 4.167, 18.846], [10.164, 6.024, 23.36], [2.053, 4.277, 21.352], [0.925, 2.461, 18.973], [8.72, 2.523, 21.836], [8.721, 6.024, 21.835], [4.91, 2.53, 23.364], [5.927, 9.576, 19.78], [2.383, 5.237, 14.037], [10.571, 8.127, 18.773], [9.831, 4.272, 21.552], [6.222, 3.798, 17.813], [3.471, 2.529, 21.835], [7.303, 0.776, 21.351], [6.334, 1.758, 15.749], [6.056, 4.278, 22.939], [2.856, 4.696, 15.832], [7.301, 4.278, 21.352], [3.11, 4.227, 17.804], [2.053, 0.779, 21.351], [9.832, 7.775, 21.548], [6.804, 7.925, 19.246], [2.548, 6.614, 16.706], [0.895, 6.01, 19.013], [6.314, 0.925, 19.405], [7.582, 5.373, 15.854], [4.582, 7.778, 21.549], [10.163, 9.524, 23.362], [9.905, 9.489, 14.386], [4.103, 3.095, 15.517], [4.846, 5.476, 18.244], [2.132, 1.288, 17.116], [6.547, 5.87, 19.241], [1.882, 2.709, 12.056], [2.942, 7.838, 16.171], [3.358, 5.88, 19.697], [7.497, 8.074, 17.347], [1.111, 1.681, 12.526], [4.561, 9.429, 14.291], [10.249, 4.142, 15.279], [9.293, 3.194, 14.904], [8.93, 7.741, 15.434], [1.521, 6.535, 12.964], [8.039, 8.498, 16.245], [10.369, 10.498, 18.413], [10.375, 1.859, 12.988], [2.724, 8.872, 17.02], [3.316, 2.671, 19.838], [0.856, 3.751, 15.961], [10.268, 6.774, 19.12], [4.748, 7.504, 18.402], [8.66, 9.273, 19.632], [9.836, 9.353, 18.927]]}, "run_times": ["melt and quench of 2 cells with the learned potential PET-MAD, 64 runs (165 atoms): 3,891 to 7,274 s each on 4 vCPUs (AMD EPYC).", "r²SCAN relaxation, 127 runs (165 atoms): 132 to 909 s each on 16 vCPUs (AMD EPYC, Intel Xeon).", "HSE06 single point, 4 runs (165 atoms): 714 to 772 s each on 16 vCPUs (Intel Xeon)."]}